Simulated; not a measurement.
{"formula": "AsTeSe2", "space_group": "P1", "property": "Seebeck coefficient against doping and temperature", "of": {"carriers": "electrons"}, "method": {"name": "Boltzmann equation at a constant relaxation time, on HSE06's bands with spin–orbit coupling, as our own script fitted them to its levels and r²SCAN's", "program": "The DFT code and BoltzTraP2 26.3.1", "known_error": "In our tests on 16 doped crystals with gaps under 1 eV in r²SCAN, it missed 66 measured coefficients by 20 μV/K in the median, and nine in ten by under 70. Our checks add no k-points between the lines that a note describes, so a value can occasionally be off by several times what they show, above all where many bands cross near an edge, as in a supercell."}, "notes": ["Each mass is that of one parabolic band with as many electrons and the same conductivity or Seebeck coefficient.", "The values without an axis are for grains of all orientations side by side. In so low a symmetry the axes are the conductivity's principal ones, which are found anew at each doping and temperature.", "While one sign of carrier conducts, the coefficient depends on how the relaxation time changes with energy, and not on its length. The second set of values has scattering in proportion to the density of states, which in doped crystals missed measurements by more, nearly always falling short, and sometimes had the wrong sign.", "The highest power factor is sought among the dopings of 10¹⁷ to 10²¹ per cm³ that give the coefficient the carriers' own sign, and leave the Fermi level within 0.5 eV of the gap.", "Doping only moves the Fermi level in the static crystal's bands, which is crude at 10²¹ per cm³. Phonon drag and polarons are left out, and whether the crystal can be so doped or so heated isn't calculated.", "The remaining notes are on the crystal's structure and ground state.", "Without spin–orbit coupling, a narrow gap in r²SCAN+rVV10 of a compound of Sb, Te, Hg or Tl can be too wide as well as too narrow."], "caution": "The crystal's structure or ground state is in some doubt; see the notes after the results.", "structure": {"cell": {"a": 4.731, "b": 6.494, "c": 9.32, "alpha": 83.84, "beta": 103.87, "gamma": 113.53}, "sites": [["As", "1a", 0, 0, 0], ["As", "1a", 0.3457, 0.4919, 0.7896], ["Te", "1a", 0.1882, 0.0903, 0.4046], ["Te", "1a", 0.127, 0.4928, 0.3755], ["Se", "1a", -0.1098, 0.4771, 0.5986], ["Se", "1a", 0.0659, 0.3917, -0.0098], ["Se", "1a", 0.5315, 0.8936, 0.8015], ["Se", "1a", 0.7211, 0.8827, 0.1993]], "relaxed_in": "r²SCAN+rVV10", "starting_structure": "a calculated one from the Alexandria database"}, "values": {"net_doping_per_cm3": [1e+18, 1e+19, 1e+20, 1e+21], "seebeck_coefficient_microvolt_per_K": {"300 K": [-524, -328, -149, -50], "600 K": [-624, -427, -237, -92], "900 K": [-683, -487, -293, -125]}, "seebeck_coefficient_with_scattering_by_density_of_states_microvolt_per_K": {"300 K": [-467, -271, -99, -20], "600 K": [-560, -362, -175, -45], "900 K": [-615, -419, -226, -70]}, "seebeck_coefficient_by_axis_microvolt_per_K": {"best conducting": {"300 K": [-528, -331, -153, -47], "600 K": [-626, -428, -237, -85], "900 K": [-680, -482, -288, -114]}, "second": {"300 K": [-507, -311, -138, -45], "600 K": [-611, -413, -225, -95], "900 K": [-673, -481, -288, -138]}, "third": {"300 K": [-528, -331, -140, -85], "600 K": [-638, -441, -256, -140], "900 K": [-726, -533, -342, -177]}}, "conductivity_over_relaxation_time_1e18_per_ohm_m_s": {"300 K": [0.035, 0.35, 3.4, 28], "600 K": [0.032, 0.32, 3.1, 27], "900 K": [0.029, 0.29, 2.9, 26]}, "conductivity_over_relaxation_time_by_axis_1e18_per_ohm_m_s": {"best conducting": {"300 K": [0.078, 0.78, 7.7, 64], "600 K": [0.073, 0.73, 7.1, 61], "900 K": [0.066, 0.66, 6.5, 56]}, "second": {"300 K": [0.02, 0.19, 1.8, 11], "600 K": [0.016, 0.16, 1.5, 12], "900 K": [0.014, 0.14, 1.3, 12]}, "third": {"300 K": [0.0082, 0.082, 0.76, 7.6], "600 K": [0.0077, 0.076, 0.73, 8.5], "900 K": [0.0081, 0.081, 0.81, 9.3]}}, "undoped_seebeck_coefficient_microvolt_per_K": {"600 K": -154, "900 K": -149}, "undoped_seebeck_coefficient_with_scattering_by_density_of_states_microvolt_per_K": {"600 K": -16, "900 K": -42}, "undoped_seebeck_coefficient_by_axis_microvolt_per_K": {"best conducting": {"600 K": -816, "900 K": -586}, "second": {"600 K": 596, "900 K": 380}, "third": {"600 K": 485, "900 K": 265}}, "undoped_conductivity_over_relaxation_time_1e18_per_ohm_m_s": {"600 K": 1.2e-05, "900 K": 0.0018}, "undoped_conductivity_over_relaxation_time_by_axis_1e18_per_ohm_m_s": {"best conducting": {"600 K": 1.9e-05, "900 K": 0.0028}, "second": {"600 K": 1.2e-05, "900 K": 0.0017}, "third": {"600 K": 5.3e-06, "900 K": 0.00082}}, "undoped_carriers_of_each_sign_per_cm3": {"600 K": 210000000000000.0, "900 K": 3.4e+16}, "fermi_level_above_the_conduction_band_bottom_eV": {"300 K": [-0.09, -0.03, 0.05, 0.24], "600 K": [-0.24, -0.12, 0.01, 0.22], "900 K": [-0.42, -0.24, -0.05, 0.2]}, "conductivity_mass_in_electron_masses": {"300 K": [0.8, 0.8, 0.83, 1.0], "600 K": [0.88, 0.88, 0.9, 1.0], "900 K": [0.96, 0.96, 0.98, 1.1]}, "seebeck_mass_in_electron_masses": {"300 K": [1.3, 1.3, 1.3, 1.7], "600 K": [1.4, 1.4, 1.4, 1.6], "900 K": [1.5, 1.5, 1.5, 1.6]}, "highest_power_factor_over_relaxation_time_1e10_W_per_m_K2_s": {"300 K": 7.6, "600 K": 23, "900 K": 41}, "doping_at_that_power_factor_per_cm3": {"300 K": 1e+20, "600 K": 7e+20, "900 K": 8e+20}, "seebeck_coefficient_at_that_power_factor_microvolt_per_K": {"300 K": -130, "600 K": -113, "900 K": -140}, "gap_of_these_bands_eV": 1.35}, "ground_state": {"method": "r²SCAN+rVV10", "program": "dft", "energy_above_hull_meV_per_atom": 67, "magnetic_order": "none"}, "notes_on_the_results": {"notes": ["The bands are r²SCAN's, corrected by a fit to HSE06's own levels at 40 k-points. Near the edges the fit misses a point that is left out of it by about 4 meV, on average.", "The bands have a gap of 1.35 eV, against a gap of 0.97 eV in r²SCAN with spin–orbit coupling.", "Within 0.3 eV of their bottom, the conduction bands have minima at the zone-boundary point k = (0, 0.5, 0) (one valley), at a point near k = (−0.37, 0.53, 0.56) (2 valleys, in one spin–orbit branch, 0.14 eV higher), at a point near k = (0.04, −0.48, 0.38) (2 valleys, in one spin–orbit branch, 0.24 eV higher) and at a point near k = (0.04, −0.48, 0.38) (2 valleys, in one spin–orbit branch, 0.26 eV higher). Here k is in the reciprocal axes of the conventional cell. Valleys with a barrier of under 15 meV between them count as one. Where the coupling parts the spins, a valley that is named for a point may lie beside it. Where two bands cross, the interpolation can make the crossing look like a valley.", "The sums count the calculated bands' states within 1.2 eV of the band edges, with BoltzTraP2's limit on the Fermi function's argument (fd._FD_XMAX) set to 60. For the second set, our script finds the mean squared velocity at each energy in bins of 0.005 meV, on up to eight randomly shifted k-meshes.", "BoltzTraP2 interpolated the bands from 1,516 k-points that symmetry leaves distinct, and misses further points near the edges by about 1 meV. The crystal's lattice planes lie up to 9.0 Å apart, so each k-point near a band edge was put on a line of 12 across the zone, at right angles to those planes. As a check, the sums were repeated with lines of half as many, and with a Fourier series that is smoother from one line to the next, each time with other random shifts. That changes the given tables of Seebeck coefficients and conductivities by 3% or less, with a coefficient's size taken as at least 86 μV/K and at most 500.", "The undoped values hang on the gap, and the coefficient above all on the assumption that electrons and holes have the same relaxation time. At 600 and 900 K they hold only for a perfect crystal, since a real one's defects can outnumber so few carriers. At 300 K so few carriers cross the gap that they aren't given.", "The remaining notes are on the crystal's structure and ground state.", "The crystal's relaxation moved far from the starting structure."]}, "run_times": {"this_property": ["r²SCAN single point, 2 runs (8 atoms): 10 s (48 k-points) and 45 s (168 k-points) on 4 vCPUs.", "r²SCAN single point with band energies, 3 runs (8 atoms, 48 k-points): from 17 s (bands at 38 k-points) to 2.0 min (bands at 144 k-points) on 4 vCPUs, summing to 3.1 min.", "r²SCAN+SOC single point with band energies, 9 runs (8 atoms, 48 k-points): from 18 s (bands at 13 k-points) to 59 s (bands at 102 k-points) on 16 vCPUs (AMD EPYC), summing to 6.3 min.", "Gaussian-process model of a hybrid's correction to the bands, 3 runs: 2 to 4 s each on 4 vCPUs (AMD EPYC), summing to 9 s.", "HSE06+SOC single point with band energies, 2 runs (8 atoms, 18 k-points, light settings): 2.6 min (bands at 12 k-points) and 3.1 min (bands at 18 k-points) on 16 vCPUs (AMD EPYC).", "r²SCAN+SOC single point with band energies, 9 runs (8 atoms, 48 k-points): from 2.0 min to 4.2 min (both of those: bands at 106 k-points) on 16 vCPUs (Intel Xeon), summing to 24 min.", "BoltzTraP2, band interpolation and Boltzmann transport, 3 runs (8 atoms, 16 bands): from 26 s (1,078 irreducible k-points) to 30 s (1,516 irreducible k-points) on 4 vCPUs (Intel Xeon), summing to 85 s.", "BoltzTraP2, band interpolation and search for valleys (8 atoms, 16 bands, 562 irreducible k-points): 7 s on 4 vCPUs (Intel Xeon).", "Together these used 9.9 vCPU-hours."]}}